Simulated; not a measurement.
{"formula": "Ta2C", "space_group": "P-3m1", "property": "pair of antisites", "of": {"defect": "C and Ta on each other's sites", "ends_as": "another defect, in which an exchanged atom lies far from the site that it was given", "charge": 0}, "method": {"name": "r²SCAN supercell, relaxed in a fixed cell", "program": "dft", "known_error": "It wasn't checked against measurement; in seven tests a larger cell changed it by up to 0.34 eV, and may change it by more where the two atoms aren't neighbours or leave their sites."}, "notes": ["Two nearby atoms of unlike elements, from among C and Ta, were exchanged in a supercell of 54 atoms that repeats every 9.3 Å, and all atoms were relaxed in the fixed cell.", "The values leave out spin–orbit coupling."], "caution": "The crystal's structure or ground state is in some doubt; see the notes after the results.", "values": {"energy_to_exchange_two_nearby_atoms_eV": 14.0}, "structure": {"cell": {"a": 3.11, "c": 4.943}, "sites": [["Ta", "2d", "1/3", "2/3", 0.2534], ["C", "1a", 0, 0, 0]], "relaxed_in": "r²SCAN", "starting_structure": "a measured one from the Crystallography Open Database"}, "ground_state": {"method": "r²SCAN", "program": "dft", "energy_above_hull_meV_per_atom": 0, "magnetic_order": "none"}, "notes_on_the_results": {"notes": ["The cheapest pair that stays exchanged is C–Ta (4.10 Å), whose exchange takes 14.00 eV.", "The exchanged C ends 2.1 Å from the site that it was given, so the energy is that of what the swap turns into, and not of a plain pair of antisites. The distances that shorten by 0.4 Å or more, to under 3.6 Å, are 1 Ta–Ta from 3.03 to 2.50 Å, 4 C–Ta from 3.07 to 2.22 Å, 1 C–Ta from 4.34 to 2.25 Å, 1 Ta–Ta from 3.80 to 3.16 Å, 1 C–Ta from 4.10 to 2.44 Å and 2 C–Ta from 3.11 to 2.44 Å. Besides, 2 Ta and 1 C move by 0.7 to 2.1 Å.", "A learned potential (PET-OMat) gave DFT its first guess. It also pushed the atoms around this pair to look for other minima, and the lowest that it reached in that way led DFT to a higher form. Also relaxed: C–Ta (4.10 Å) from a pushed guess, 0.22 eV higher. C–Ta (2.19 Å) doesn't count, since on relaxing one of the two atoms goes back to its own site. A further pair was relaxed only with that potential, which puts C–Ta (3.80 Å) higher, though it can misrank them. The relaxation kept any symmetry that the pair has, which may be all that stops its atoms from going back.", "The remaining notes are on the crystal's structure and ground state.", "Learned potentials relaxed some other structures of this formula and put them higher, and DFT didn't calculate them, so one may still be lower."]}, "run_times": {"this_property": ["The learned potential PET-OMat, relaxations of a supercell with an antisite pair, 2 runs (54 atoms): 19 s (1 defect position) and 47 s (2 defect positions) on 16 vCPUs (AMD EPYC).", "r²SCAN relaxation in a fixed cell, 4 runs (54 atoms, 3×3×3 k-mesh): from 7.5 min (9 steps) to 13 min (8 steps) on 16 vCPUs, summing to 38 min.", "r²SCAN single point, 8 runs: from 11 s (3 atoms, 4,374 k-points) to 5.5 min (54 atoms, 3×3×3 k-mesh, spin-polarised) on 16 vCPUs, summing to 31 min.", "r²SCAN single point (3 atoms, 486 k-points): 1 s on 4 vCPUs (AMD EPYC).", "Together these used 19 vCPU-hours.", "Its runs, timed or not, include those on the perfect crystal."]}}